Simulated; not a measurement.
{"formula": "Mg6Pd5In", "space_group": "Immm", "property": "plasma frequency and Fermi velocity", "method": {"name": "r²SCAN", "program": "The DFT code and BoltzTraP2 26.3.1", "known_error": "In our tests on 28 metals, its plasma frequencies missed the measured ones by 13% in the median and were mostly too high, most of all in the magnets Fe and FeSn, at 1.7 and 2.6 times the measured."}, "notes": ["BoltzTraP2 interpolated the bands from 3306 irreducible k-points. The sums over the Fermi surface are at 300 K, without spin–orbit coupling. The plasma frequency is Drude's, unscreened. All electrons are taken to have one mean free path λ, which isn't calculated. Correlations that make electrons heavier are left out."], "structure": {"cell": {"a": 4.499, "b": 6.571, "c": 13.496}, "sites": [["Mg", "4g", 0, 0.2251, 0], ["Mg", "8l", 0, 0.2629, 0.3257], ["Pd", "2b", 0, 0.5, 0.5], ["Pd", "4i", 0, 0, 0.1685], ["Pd", "4j", 0.5, 0, 0.3426], ["In", "2c", 0.5, 0.5, 0]], "relaxed_in": "r²SCAN", "starting_structure": "a calculated one from the Alexandria database"}, "values": {"plasma_frequency_eV": 6.65, "rms_fermi_velocity_1e5_m_per_s": 9.37, "resistivity_times_mean_free_path_1e-16_ohm_m2": 10.8, "lowest_plasma_frequency_eV": 6.21, "highest_plasma_frequency_eV": 6.88, "resistivity_times_mean_free_path_along_best_axis_1e-16_ohm_m2": 10.1, "resistivity_times_mean_free_path_along_worst_axis_1e-16_ohm_m2": 12.6}, "ground_state": {"method": "r²SCAN", "program": "dft", "energy_above_hull_meV_per_atom": 15, "magnetic_order": "none"}, "notes_on_the_results": {"notes": ["The plasma frequency is 6.88 eV along a, 6.86 along b and 6.21 along c, with a root mean square of 6.65. On their own k-mesh, these sums have 0.32 states per eV and atom at the Fermi level.", "The resistivity times λ is 10.1 × 10⁻¹⁶ Ω m² along a, 10.2 along b and 12.6 along c, with a harmonic mean of 10.8."]}, "run_times": {"this_property": ["r²SCAN single point with band energies, 12 runs (12 atoms, 240 k-points): from 12 s (bands at 77 k-points) to 30 s (bands at 1,102 k-points) on 16 vCPUs (AMD EPYC), summing to 4.2 min.", "BoltzTraP2, band interpolation and Boltzmann transport, 4 runs (12 atoms, 6 bands): from 9 s (77 irreducible k-points) to 17 s (1,178 irreducible k-points) on 4 vCPUs (AMD EPYC), summing to 46 s.", "BoltzTraP2, band interpolation and Boltzmann transport (12 atoms, 6 bands, 3,306 irreducible k-points): 37 s on 32 vCPUs (AMD EPYC).", "Together these used 90 vCPU-minutes."]}}